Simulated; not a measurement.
{"formula": "BaSnTeO6", "space_group": "P312", "property": "elastic stiffness", "method": {"name": "r²SCAN, from the stresses under strains of about 1% with the atoms relaxed, at 0 K", "program": "dft", "known_error": "In our tests of r²SCAN on semiconductors and insulators without moments, the bulk modulus was typically 6% from the measured one (167 crystals), and the shear modulus 4%, mostly too high (57)."}, "notes": ["The constants are the independent ones, in Voigt's notation, with x along a and y in the plane of a and b.", "The first three moduli are a polycrystal's, as Hill's means of Reuss's and Voigt's bounds, and they give the sound speeds and the Debye temperature. The hydrostatic bulk modulus is a single crystal's, in the limit of zero pressure. The minimum conductivity is Cahill's estimate of what vibrations alone would carry in the same solid fully disordered, at high temperature, and isn't the crystal's.", "An elastically stable crystal can still have unstable vibrations.", "The values leave out spin–orbit coupling.", "The remaining notes are on the crystal's structure and ground state.", "The gap in r²SCAN is typically 20 to 30% too narrow, by our tests."], "values": {"bulk_modulus_GPa": 93.9, "shear_modulus_GPa": 41.3, "young_modulus_GPa": 108, "poisson_ratio": 0.31, "elastically_stable": true, "elastic_constants_GPa": {"C11": 204, "C12": 100, "C13": 50.6, "C33": 105, "C44": 34.7, "C15": -15.2}, "density_g_per_cm3": 5.56, "hydrostatic_bulk_modulus_GPa": 86.0, "bulk_modulus_bounds_GPa": [86.0, 102], "shear_modulus_bounds_GPa": [37.6, 45.1], "universal_anisotropy_index": 1.2, "bulk_over_shear_modulus": 2.27, "young_moduli_along_x_y_z_GPa": [134, 134, 88.2], "linear_compressibilities_along_x_y_z_per_TPa": [2.03, 2.03, 7.57], "longitudinal_sound_speed_km_per_s": 5.18, "transverse_sound_speed_km_per_s": 2.73, "mean_sound_speed_km_per_s": 3.05, "debye_temperature_K": 361, "minimum_lattice_thermal_conductivity_W_per_m_K": 0.93}, "structure": {"cell": {"a": 5.352, "c": 5.778}, "sites": [["Ba", "1a", 0, 0, 0], ["Sn", "1d", "1/3", "2/3", 0.5], ["Te", "1f", "2/3", "1/3", 0.5], ["O", "6l", 0.3922, 0.0184, 0.6927]], "relaxed_in": "r²SCAN", "starting_structure": "a calculated one, made by putting other elements into a structure from the Materials Project or the Crystallography Open Database and relaxing it with the learned potential PET-OMat"}, "ground_state": {"method": "r²SCAN", "program": "dft", "energy_above_hull_meV_per_atom": 0, "magnetic_order": "none"}, "run_times": {"this_property": ["r²SCAN relaxation in a fixed cell for the elastic constants, 4 runs (9 atoms, 150 k-points): from 14 s to 16 s (both of those: 5 steps) on 16 vCPUs (AMD EPYC), summing to 59 s.", "r²SCAN relaxation in a fixed cell for the elastic constants (9 atoms, 150 k-points, 1 step): 12 s on 4 vCPUs (AMD EPYC).", "Together these used 17 vCPU-minutes."]}}